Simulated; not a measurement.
{"formula": "Sr2Al", "space_group": "I4/mmm", "property": "orbital make-up of the electronic states", "method": {"name": "r²SCAN, with Löwdin's projections of the states", "program": "our DFT code", "known_error": "In our tests on 61 crystals, our DFT code and VASP agreed within 0.05 eV on a centre and 1 point on a share nine times in ten, but another choice of orbitals often changes a share by 10 to 60% of itself, and typically moves a centre by 0.1 eV, or by 0.3 for an early metal's d and 0.7 for a metal's p."}, "notes": ["Our DFT code projects the states on free atoms' orbitals, made orthogonal by Löwdin's method, and our own script averages over energy, so counts and shares are approximate.", "A shell's centre is the mean energy of the middle 80% of its filled states, over all its element's atoms, and its marks are the means around their 10% and 90% points. Its count includes its share of the bonds, so a formally empty shell has one too.", "Energies are from the Fermi level, and states are counted down to −17 eV. A shell may have gaps between its marks, so its centre is a mean and needn't be a level. Weight in a distant band can pull a mark far out, and the centre too.", "Densities of states are of both spins, and are converged to about 5%, except beside narrow peaks and in dips. Those at the Fermi level are averaged over about 0.1 eV, so beside a steep edge they take in its tail.", "The rest of the states lies in shells that aren't named, such as most elements' outer s, or in no orbital, as between the atoms. Most metals' empty p shells aren't projected on, so their neighbours' counts and shares take in part of that weight.", "The empty d shell of Sr is projected on for the shares, and not for the counts.", "The d shell of Sr is wide enough to take in part of the neighbours' states, so its weight at the Fermi level can be too high."], "values": {"filled_shells": {"Al 3p": {"electrons_per_atom": 3.0, "centre_eV": -1.11, "lower_mark_eV": -2.6, "upper_mark_eV": -0.3}}, "states_at_the_fermi_level_per_eV_per_atom": 0.44, "mean_states_per_eV_per_atom_in_ranges_from_the_fermi_level": {"−1.5 to 0 eV": 0.78, "−0.3 to 0 eV": 0.71, "0 to 0.3 eV": 0.48, "0 to 1.5 eV": 0.79}, "shares_at_the_fermi_level_percent": {"Sr 4d": 51, "Al 3p": 33, "the rest": 17}, "states_at_the_fermi_level_per_eV_per_atom_of_its_element": {"Sr 4d": 0.33, "Al 3p": 0.43}}, "structure": {"cell": {"a": 3.977, "c": 14.812}, "sites": [["Sr", "4e", 0, 0, 0.3687], ["Al", "2a", 0, 0, 0]], "relaxed_in": "r²SCAN", "starting_structure": "a calculated one from the Alexandria database"}, "ground_state": {"method": "r²SCAN", "program": "our DFT code", "energy_above_hull_meV_per_atom": null, "magnetic_order": "antiferromagnetic"}, "notes_on_the_results": {"notes": ["Within 1.5 eV of the Fermi level the density of states, per eV and atom and averaged over about 0.1 eV, is highest (1.27) at −0.80 eV. It stays above half of that from −1.38 to −0.48 eV. Within 1.5 eV of the Fermi level it is lowest (0.43) at −0.05 eV.", "The remaining notes are on the crystal's structure and ground state.", "The spin density's absolute value adds up to 0.76 μB per formula unit, and the moments within atomic spheres, without their signs, to 0.16. Before it's relaxed, this state lies 4.2 meV per atom below the one without spin, and 4.1 on a finer k-mesh. DFT often gives a metal weak moments that the real one lacks, so this one's may not be real.", "The energy above the hull has no value, since the competing phases weren't searched for spins that no one atom holds, which could lower them too. Another structure of this formula, one from Alexandria in space group C2/m, lies 53 meV per atom below the crystal's state without spin."]}, "run_times": {"this_property": ["Our DFT code, r²SCAN single point with density of states, 2 runs (6 atoms, 243 k-points, 1,445-point k-mesh for the density of states, spin-polarised): 57 to 80 s each on 4 vCPUs (Intel Xeon).", "Our DFT code, r²SCAN single point with density of states, 2 runs (6 atoms, 243 k-points, 1,445-point k-mesh for the density of states, spin-polarised): 37 to 68 s each on 16 vCPUs (Intel Xeon).", "Together these used 37 vCPU-minutes.", "Of these, the runs added for the analysis of the shells (methods run: r²SCAN) used 15 vCPU-minutes.", "Of these, the runs added for the analysis of the Fermi level (methods run: r²SCAN) used 22 vCPU-minutes.", "A calculation may also rest on runs that weren't added for it."]}}